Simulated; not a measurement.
{"formula": "Li2ZnSi", "space_group": "P6_3/mmc", "property": "orbital make-up of the electronic states", "method": {"name": "r²SCAN, with Löwdin's projections of the states", "program": "our DFT code", "known_error": "In our tests on 61 crystals, our DFT code and VASP agreed within 0.05 eV on a centre and 1 point on a share nine times in ten, but another choice of orbitals often changes a share by 10 to 60% of itself, and typically moves a centre by 0.1 eV, or by 0.3 for an early metal's d and 0.7 for a metal's p."}, "notes": ["Our DFT code projects the states on free atoms' orbitals, made orthogonal by Löwdin's method, and our own script averages over energy, so counts and shares are approximate.", "A shell's centre is the mean energy of the middle 80% of its filled states, over all its element's atoms, and its marks are the means around their 10% and 90% points. Its count includes its share of the bonds, so a formally empty shell has one too.", "In our tests against measurement (in arXiv:1505.05245 and arXiv:2007.11150), r²SCAN put the d states of Zn and Cd 1.6 to 3.2 eV too high.", "Energies are from the Fermi level, and states are counted down to −17 eV. A shell may have gaps between its marks, so its centre is a mean and needn't be a level. Weight in a distant band can pull a mark far out, and the centre too.", "Densities of states are of both spins, and are converged to about 5%, except beside narrow peaks and in dips. Those at the Fermi level are averaged over about 0.1 eV, so beside a steep edge they take in its tail.", "The rest of the states lies in shells that aren't named, such as most elements' outer s, or in no orbital, as between the atoms. Most metals' empty p shells aren't projected on, so their neighbours' counts and shares take in part of that weight.", "The remaining notes are on the crystal's structure and ground state.", "A measured crystal that otherwise matches it is reported with a distortion to a lower symmetry, which the calculated one lacks."], "caution": "The crystal's structure or ground state is in some doubt; see the notes after the results.", "values": {"filled_shells": {"Zn 3d": {"electrons_per_atom": 10.0, "centre_eV": -7.76, "lower_mark_eV": -8.1, "upper_mark_eV": -7.4}, "Si 3p": {"electrons_per_atom": 4.3, "centre_eV": -2.56, "lower_mark_eV": -5.5, "upper_mark_eV": -1.1}}, "states_at_the_fermi_level_per_eV_per_atom": 0.09, "mean_states_per_eV_per_atom_in_ranges_from_the_fermi_level": {"−1.5 to 0 eV": 0.21, "−0.3 to 0 eV": 0.096, "0 to 0.3 eV": 0.076, "0 to 1.5 eV": 0.11}, "shares_at_the_fermi_level_percent": {"Si 3p": 61, "Zn 3d": 2, "the rest": 36}, "states_at_the_fermi_level_per_eV_per_atom_of_its_element": {"Zn 3d": 0.009, "Si 3p": 0.22}}, "structure": {"cell": {"a": 4.186, "c": 8.23}, "sites": [["Li", "4f", "1/3", "2/3", 0.5841], ["Zn", "2b", 0, 0, 0.25], ["Si", "2c", "1/3", "2/3", 0.25]], "relaxed_in": "r²SCAN", "starting_structure": "a measured one from the Crystallography Open Database"}, "ground_state": {"method": "r²SCAN", "program": "our DFT code", "energy_above_hull_meV_per_atom": 0, "magnetic_order": "none"}, "notes_on_the_results": {"notes": ["Within 1.5 eV of the Fermi level the density of states, per eV and atom and averaged over about 0.1 eV, is highest (0.55) at the lower end of that range. Within 1.5 eV of the Fermi level it is lowest (0.052) at +0.40 eV.", "The remaining notes are on the crystal's structure and ground state.", "The crystal's relaxation began in space group P-3m1 with 16 atoms in the primitive cell, and ended within 0.03 Å of the higher symmetry of space group P6_3/mmc.", "Learned potentials relaxed some other structures of this formula and put them higher, and DFT didn't calculate them, so one may still be lower."]}, "run_times": {"this_property": ["Our DFT code, r²SCAN single point with density of states (8 atoms, 500 k-points, 2,592-point k-mesh for the density of states): 15 s on 4 vCPUs (AMD EPYC)."]}}